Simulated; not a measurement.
{"formula": "LaPtZnGe2", "space_group": "P4/nmm", "property": "electric field gradients and quadrupole couplings", "method": {"name": "r²SCAN", "program": "dft", "known_error": "These runs use's own PAW data, which differ from the ground state's."}, "notes": ["The gradients are for atoms at rest. Vzz is the tensor's principal value of largest size. A coupling is the size of eQVzz/h, for the isotope's tabulated quadrupole moment Q (Stone, IAEA, INDC(NDS)-0833, 2021). A site's number counts its element's sites in the structure's order.", "Spin–orbit coupling is left out, which can move the gradients at and beside Pt. In our tests it moved some heavy elements' by next to nothing, and Bi's in Bi₂Se₃ by over half.", "We haven't compared a gradient at Pt with measurement, so the known error doesn't cover it."], "caution": "Some of these results are doubtful; see the notes after them.", "structure": {"origin_choice": 2, "cell": {"a": 4.37, "c": 10.335}, "sites": [["La", "2c", 0.25, 0.25, 0.2585], ["Pt", "2c", 0.25, 0.25, 0.6191], ["Zn", "2a", 0.75, 0.25, 0], ["Ge", "2b", 0.75, 0.25, 0.5], ["Ge", "2c", 0.25, 0.25, 0.8604]], "relaxed_in": "r²SCAN", "starting_structure": "a guess, made by putting other elements into another crystal's structure, and relaxing or resizing it with learned potentials"}, "values": {"sites": {"La": {"Vzz_1e21_V_per_m2": 7.69, "asymmetry": 0.0, "isotope": "139La", "quadrupole_coupling_size_MHz": 38.3, "highest_NQR_line_MHz": 8.2}, "Pt": {"Vzz_1e21_V_per_m2": -6.33, "asymmetry": 0.0, "Vzz_axis": "along c (towards a neighbouring Ge)"}, "Zn": {"Vzz_1e21_V_per_m2": -3.51, "asymmetry": 0.0, "isotope": "67Zn", "quadrupole_coupling_size_MHz": 10.3, "highest_NQR_line_MHz": 3.1}, "Ge1": {"Vzz_1e21_V_per_m2": -7.63, "asymmetry": 0.0, "isotope": "73Ge", "quadrupole_coupling_size_MHz": 36.1, "highest_NQR_line_MHz": 6.02}, "Ge2": {"Vzz_1e21_V_per_m2": -0.31, "asymmetry": 0.0, "isotope": "73Ge", "quadrupole_coupling_size_MHz": 1.49, "highest_NQR_line_MHz": 0.248}}}, "ground_state": {"method": "r²SCAN", "program": "dft", "energy_above_hull_meV_per_atom": 0, "magnetic_order": "none"}, "notes_on_the_results": {"notes": ["By Löwdin's projections in the DFT code, Pt's d orbitals hold 8.93 electrons, and dxy + dx²−y² − (dxz + dyz)/2 − dz² is −0.06, with z along the axis of Vzz. These counts move charge from anions to cations, so they compare only between sites with like neighbours, and to about 0.03 electron. A positive imbalance makes Vzz more positive, but uneven p orbitals, which aren't counted, often outweigh it.", "The gradient at Pt is what is left of large parts that cancel.", "At La, Zn, Ge1 and Ge2, a coarser mesh of k-points may change the gradient by up to a quarter, or by 0.04 × 10²¹ V/m² where it is small."]}, "run_times": {"this_property": ["r²SCAN single point with electric field gradients (10 atoms, 1,960 k-points): 2.5 min on 4 vCPUs (Intel Xeon).", "r²SCAN single point with electric field gradients on a coarser k-mesh as a check (10 atoms, 968 k-points): 78 s on 4 vCPUs (Intel Xeon).", "r²SCAN single point (10 atoms, 432 k-points): 32 s on 4 vCPUs (AMD EPYC).", "Together these used 18 vCPU-minutes."]}}